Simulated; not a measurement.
{"formula": "InAlCrF6", "space_group": "C2", "property": "surface energy and band edges", "of": {"face": "(1 1 -1)", "terminations": ["F, with F at 0.46 Å and Cr at 0.81 Å beneath it as cut", "F, with F at 0.46 Å and Al at 0.72 Å beneath it as cut"]}, "method": {"name": "r²SCAN+U (U = 1 eV on Cr) on a slab", "program": "dft"}, "notes": ["The cut breaks 5.1 In–F (2.58 to 2.89 Å), 2.6 Al–F (1.83 Å) and 2.6 Cr–F (2.37 Å) bonds per nm², for the two new faces together.", "The slab's two sides differ, so its energy and stress are their means, and any pair of numbers is in the order of the terminations.", "With a U, the d or f electrons at a face may have several states, and no other was sought.", "The slab is bare and stoichiometric. A learned potential (PET-OMat) chose its cut.", "The remaining notes are on the crystal's structure and ground state.", "In our tests on five chlorides and bromides, the gap in r²SCAN with a U was up to 1.5 eV too narrow. We have tested no fluoride, whose gap may be several eV too narrow.", "r²SCAN+U can choose the wrong magnetic order, or give one to a crystal that really has none."], "caution": "Some of these results are doubtful; see the notes after them.", "values": {"mean_surface_energy_J_per_m2": null, "ionisation_energy_eV": null, "electron_affinity_eV": null}, "structure": {"cell": {"a": 5.537, "b": 8.86, "c": 5.88, "beta": 91.19}, "sites": [["In", "2a", 0, 0, 0], ["Al", "2b", 0, 0.3226, 0.5], ["Cr", "2b", 0, 0.6607, 0.5], ["F", "4c", 0.1165, 0.4801, 0.6758], ["F", "4c", 0.1304, 0.189, 0.6928], ["F", "4c", 0.2144, 0.816, 0.6516]], "relaxed_in": "r²SCAN+U (U = 1 eV on Cr)", "starting_structure": "a calculated one from the Alexandria database", "slab": {"atoms": 45, "thickness_A": 18.5, "surface_cell": {"a": 5.22, "b": 7.82, "gamma": 107.5}}}, "ground_state": {"method": "r²SCAN+U", "program": "dft", "energy_above_hull_meV_per_atom": 105, "magnetic_order": "ferromagnetic", "kind_of_order_is_decided_in_this_method": false}, "notes_on_the_results": {"notes": ["As cut, the slab has an electric field inside, from a polar cut or from charge that passes between its sides, and it wasn't relaxed. Another termination of this face needn't have one. Such a field tilts a slab's levels, and makes its energy depend on its thickness. So its figures are unreliable, and none is given as a value.", "The remaining notes are on the crystal's structure and ground state.", "The magnetic order is undecided, since the lowest states are too close to rank with confidence.", "The gap depends on the order: in r²SCAN+U and on the same k-points, another state, with opposed spins and no net moment, has a gap that is 0.07 eV wider."], "on_the_method": {"known_error": "None applies, since it gives no value."}}, "run_times": {"this_property": ["The learned potential PET-OMat, first guess at the structure, which DFT may not use (9 atoms): 8 s on 4 vCPUs (Intel Xeon).", "The learned potential PET-OMat, screening and relaxations of candidate slabs, 5 runs (at most 96 atoms): from 74 s (1 face) to 6.4 min (14 faces) on 16 vCPUs (AMD EPYC), summing to 13 min.", "r²SCAN+U relaxation in a fixed cell, 4 runs (spin-polarised): from 18 s (9 atoms, 108 k-points, 5 steps) to 2.3 min (54 atoms, 6 k-points, cell with vacuum, 14 steps) on 16 vCPUs (AMD EPYC), summing to 3.9 min.", "r²SCAN+U single point, 20 runs (spin-polarised): from 17 s (18 atoms, 60 k-points) to 14 min (90 atoms, 44 k-points, cell with vacuum) on 16 vCPUs, summing to 69 min.", "r²SCAN+U single point, 4 runs (9 atoms, spin-polarised): from 22 s (108 k-points) to 25 s (84 k-points) on 4 vCPUs (Intel Xeon), summing to 96 s.", "r²SCAN+U single point with band energies (9 atoms, 48 k-points, bands at 1 k-point, spin-polarised): 9 s on 4 vCPUs (AMD EPYC).", "HSE06 single point with band energies (9 atoms, 48 k-points, bands at 2 k-points, spin-polarised): 36 s on 16 vCPUs (Intel Xeon).", "Together these used 23 vCPU-hours.", "These runs were for 7 cuts of its faces together."]}}